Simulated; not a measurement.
{"formula": "FrK2At3", "space_group": "P-3m1", "property": "effective masses", "method": {"name": "r²SCAN+rVV10 without spin–orbit coupling or phonons, as the bare bands' conductivity masses, averaged over each edge's carriers at 300 K", "program": "The DFT code and BoltzTraP2 26.3.1", "known_error": "Without spin–orbit coupling, masses in compounds of Tl, Pb, Bi, Po or At can be far off, and in our tests on two lead chalcogenides were about four times the measured ones or more."}, "notes": ["A carrier's mass is the harmonic mean over directions.", "The distance to the next band is the least at one k-point, among the states within 0.1 eV of the edge.", "Spin–orbit coupling on its heavy atoms can change the masses markedly.", "The remaining notes are on the crystal's structure and ground state.", "Nearly all the compounds of At and Fr from which the hull is built are copies of like elements' compounds, so a missing competing phase is likelier than usual.", "Spin–orbit coupling, left out unless a result names it, is strong in At. In our r²SCAN tests it raised four astatides' formation energies by 0.2 eV per At atom, lowered KAtF₄'s by as much, and narrowed the astatides' gaps by up to 0.9 eV.", "The gap in r²SCAN+rVV10 is typically 20 to 30% too narrow, by our tests.", "With spin–orbit coupling a gap in r²SCAN+rVV10 is usually too narrow, so it needn't be nearer the real one than the gap without."], "structure": {"cell": {"a": 5.222, "c": 13.064}, "sites": [["Fr", "1a", 0, 0, 0], ["K", "2d", "1/3", "2/3", 0.3471], ["At", "1b", 0, 0, 0.5], ["At", "2d", "1/3", "2/3", 0.8051]], "relaxed_in": "r²SCAN+rVV10", "starting_structure": "a guess, made by putting other elements into another crystal's structure, with its cell estimated from like compounds, by learned potentials and a fit to DFT's volumes"}, "values": {"electron_mass_mₑ": 0.28, "electron_masses_by_direction_mₑ": {"in the ab plane": 0.28, "along c": 0.27}, "electron_density_of_states_mass_mₑ": 0.28, "effective_density_of_conduction_states_at_300_K_per_cm3": 3.6e+18, "conduction_bottom_at": "Γ", "distance_to_the_next_conduction_band_eV": 1.36, "hole_mass_mₑ": 2.4, "hole_masses_by_direction_mₑ": {"in the ab plane": 2.5, "along c": 2.2}, "hole_density_of_states_mass_mₑ": 2.6, "effective_density_of_valence_states_at_300_K_per_cm3": 1e+20, "valence_top_at": "Γ", "distance_to_the_next_valence_band_eV": 0.0}, "ground_state": {"method": "r²SCAN+rVV10", "program": "dft", "energy_above_hull_meV_per_atom": 26, "magnetic_order": "none"}, "run_times": {"this_property": ["r²SCAN+rVV10 single point with band energies, 2 runs (6 atoms, 36 k-points): 26 s (bands at 31 k-points) and 38 s (bands at 44 k-points) on 4 vCPUs (Intel Xeon).", "r²SCAN+rVV10 single point with band energies, 4 runs (6 atoms, 36 k-points): from 13 s (bands at 93 k-points) to 36 s (bands at 320 k-points) on 16 vCPUs (Intel Xeon), summing to 1.8 min.", "BoltzTraP2, band interpolation and Boltzmann transport (6 atoms, 8 bands, 244 irreducible k-points): 10 s on 4 vCPUs (AMD EPYC).", "Together these used 34 vCPU-minutes."]}}